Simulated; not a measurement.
{"formula": "YNi3Al9", "space_group": "R32", "property": "relaxed structure and formation energy", "method": {"name": "r²SCAN", "program": "dft", "known_error": "On alloys and other crystals with few anions or none in our tests, it missed measured formation enthalpies by 0.05 eV per atom and volumes by 1.5% on average. Its competing phases and elements may have used one too. Put on one zero, their energies agreed within 0.13 meV per atom in nine of ten, but about one magnetic run in fifty ended in another state."}, "notes": ["A learned potential took the relaxation's first steps, and DFT finished it. No distortion of lower symmetry was looked for, except any that an order of spins or orbitals brings, so the crystal may be unstable against one.", "The hull is built from a list of measured and predicted phases of these elements, in the same method. Most of those were relaxed by a learned potential and then loosely by DFT, which in a few left the potential's cell as it was.", "In our tests the cohesive energies of 22 transition metals missed by 0.4 eV per atom on average, and a compound carries its elements' errors in proportion.", "The states at the Fermi level are averaged over about 0.1 eV.", "A label such as Al1 counts that element's sites, in the structure's order.", "The formation energy is relative to hcp Y (ferromagnetic in r²SCAN, unlike the real metal; the moments lower it by about 40 meV per atom), ferromagnetic fcc Ni and fcc Al.", "Our list of phases has no other structure of this formula, so none was compared."], "values": {"formation_energy_eV_per_atom": -0.553, "energy_above_hull_meV_per_atom": 0, "cohesive_energy_eV_per_atom": 4.43, "band_gap_eV": 0.0, "states_at_fermi_level_per_eV_per_atom": 0.18, "unenhanced_sommerfeld_coefficient_mJ_per_K2_per_mol_of_atoms": 0.42, "density_g_per_cm3": 4.08, "volume_Å3_per_atom": 15.9, "magnetic_order": "none", "dimensions_of_bonding": 3, "is_polar": false, "nearest_neighbours_Å": {"Ni–Al": 2.31, "Y–Al": 2.98}, "neighbours": {"Y": "11 Al at 2.98 to 3.13 Å and 6 Ni (3 at 3.27 and 3 at 3.28 Å)", "Ni": "8 Al at 2.31 to 2.60 Å and 2 Y at 3.27 and 3.28 Å", "Al1 and Al2": "3 Ni at 2.55 to 2.56 Å, 7 Al at 2.74 to 2.87 Å and 1 Y at 3.13 Å", "Al3": "3 Ni at 2.60 Å and 7 Al (3 at 2.68, 3 at 2.82 and 1 at 2.87 Å)", "Al4": "2 Ni at 2.31 Å (179° apart) and 6 Al (2 at 2.79, 2 at 2.80 and 2 at 2.82 Å)", "Al5": "2 Ni at 2.43 Å, 6 Al (2 at 2.61 and 4 at 2.79 Å) and 2 Y at 2.98 Å", "Al6": "3 Ni (1 at 2.43 and 2 at 2.45 Å), 5 Al at 2.68 to 2.79 Å and 2 Y at 3.05 and 3.06 Å"}, "lowest_mixture_of_other_formulas": [{"formula": "Y3Ni5Al19", "space_group": "Cmcm", "share_of_atoms": 0.692, "formation_energy_eV_per_atom": -0.529, "structure_is_from": "the Materials Project"}, {"formula": "Ni2Al3", "space_group": "P-3m1", "share_of_atoms": 0.171, "formation_energy_eV_per_atom": -0.64, "structure_is_from": "the Materials Project"}, {"formula": "NiAl3", "space_group": "Pnma", "share_of_atoms": 0.137, "formation_energy_eV_per_atom": -0.412, "structure_is_from": "the Materials Project"}], "energy_above_that_mixture_meV_per_atom": -21}, "measured": ["Measured: formation enthalpy -611 kJ/mol (high-temperature direct synthesis calorimetry).", "Measured: formation enthalpy -611 kJ/mol, or -0.4871 eV/atom (high-temperature direct synthesis calorimetry)."], "structure": {"cell": {"a": 7.246, "c": 27.264}, "sites": [["Y", "6c", 0, 0, 0.1669], ["Ni", "18f", 0, 0.3397, 0.582], ["Al", "6c", 0, 0, 0.0519], ["Al", "6c", 0, 0, 0.2818], ["Al", "6c", 0, 0, 0.3869], ["Al", "9d", 0.3341, 0, 0], ["Al", "9e", 0.208, 0, 0.5], ["Al", "18f", 0, 0.6708, 0.432]], "relaxed_in": "r²SCAN", "before_relaxation": {"source": "a calculated one from the Open Quantum Materials Database", "space_group": "R32", "cell": {"a": 7.286, "c": 27.455}, "sites": [["Y", "6c", 0, 0, 0.1668], ["Ni", "18f", 0.0001, 0.3396, 0.5818], ["Al", "6c", 0, 0, 0.0516], ["Al", "6c", 0, 0, 0.2822], ["Al", "6c", 0, 0, 0.3866], ["Al", "9d", 0.3341, 0, 0], ["Al", "9e", 0.2085, 0, 0.5], ["Al", "18f", 0, 0.6703, 0.4321]]}}, "notes_on_the_results": {"notes": ["The relaxed crystal is itself among the listed phases, one built by analogy with a form of GdNi₃Al₉.", "No lower state came from starting with parallel spins."]}, "run_times": {"relaxation_and_ground_state": ["The learned potential PET-OMat, first guess at the structure, which DFT may not use (26 atoms): 8 s on 4 vCPUs (AMD EPYC).", "r²SCAN single point, 2 runs (26 atoms): 20 s (108 k-points, light settings) and 28 s (25 k-points, spin-polarised) on 4 vCPUs (AMD EPYC).", "r²SCAN single point, 3 runs (26 atoms): from 12 s (108 k-points, spin-polarised, light settings) to 15 s (245 k-points) on 16 vCPUs (AMD EPYC), summing to 41 s.", "r²SCAN relaxation, 2 runs (26 atoms): 14 s (108 k-points, 5 steps) and 19 s (245 k-points, 3 steps) on 16 vCPUs (AMD EPYC).", "r²SCAN single point with band energies (26 atoms, 128 k-points, bands at 90 k-points): 26 s on 16 vCPUs (AMD EPYC).", "Together these used 30 vCPU-minutes."]}}